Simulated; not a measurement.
{"formula": "NdRhIn5", "space_group": "P4/mmm", "property": "Bader charges", "method": {"name": "r²SCAN, with Bader's analysis of the density", "program": "our DFT code", "known_error": "In our tests on ten compounds of lanthanides with 4f in the core, our DFT code's charge on the lanthanide was 0.03 to 0.08 e higher than VASP's, and no other element's differed by more."}, "notes": ["Sites are numbered by element in the order of the structure's list, and are given only where an element's atoms differ by 0.05 e or more.", "A Bader charge is not an oxidation state: in a salt it's usually smaller, and in an alloy it also counts how the atoms share the space.", "Our own script averages the atoms' charges, and gives any maximum of the density on a bond between two like atoms of a non-metal or metalloid to those atoms.", "Electrons between the atoms, as in an electride, count as an atom's unless the density has a maximum there.", "The remaining notes are on the crystal's structure and ground state.", "Nd is calculated as trivalent, with its 4f electrons held in the core, so their moment and levels are left out. Its PAW file is pslibrary's, regenerated with an added f projector that was set by agreement with VASP."], "values": {"mean_charges_e": {"Nd": 1.25, "Rh": -0.99, "In": -0.05}, "charges_of_unlike_sites_e": {"In1": -0.47, "In2": 0.05}, "mean_basin_volumes_Å3": {"Nd": 21.1, "Rh": 21.6, "In": 24.3}}, "structure": {"cell": {"a": 4.659, "c": 7.569}, "sites": [["Nd", "1a", 0, 0, 0], ["Rh", "1b", 0, 0, 0.5], ["In", "1c", 0.5, 0.5, 0], ["In", "4i", 0, 0.5, 0.3057]], "relaxed_in": "r²SCAN", "starting_structure": "a calculated one from the Materials Project"}, "ground_state": {"method": "r²SCAN", "program": "our DFT code", "energy_above_hull_meV_per_atom": 0, "magnetic_order_without_4f_moments": "none"}, "run_times": {"this_property": ["Our DFT code, r²SCAN single point with Bader charges (7 atoms, 512 k-points): 24 s on 4 vCPUs (AMD EPYC)."]}}